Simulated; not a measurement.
{"formula": "TiMn2Co", "space_group": "F-43m", "property": "plasma frequency and Fermi velocity", "method": {"name": "r²SCAN", "program": "The DFT code and BoltzTraP2 26.3.1", "known_error": "In our tests on 28 metals, its plasma frequencies missed the measured ones by 13% in the median and were mostly too high, most of all in the magnets Fe and FeSn, at 1.7 and 2.6 times the measured."}, "notes": ["BoltzTraP2 interpolated the bands from 145 irreducible k-points. The sums over the Fermi surface are at 300 K, without spin–orbit coupling. The plasma frequency is Drude's, unscreened. All electrons are taken to have one mean free path λ, which isn't calculated. Correlations that make electrons heavier are left out.", "These are the figures of the magnetic order that is given, and can change much with that order.", "The remaining notes are on the crystal's structure and ground state.", "r²SCAN puts the magnetic metals Cr, Fe and Co too low in energy beside many of their compounds, so one that has been made can seem unstable, most of all where that element is among its competing phases.", "r²SCAN can give a metal moments that are too large, or that the real one lacks, and can choose the wrong order.", "r²SCAN's large moments on Mn made several metals' volumes over 5% too large in our tests."], "structure": {"cell": {"a": 5.989}, "sites": [["Ti", "4a", 0, 0, 0], ["Mn", "4b", 0.5, 0.5, 0.5], ["Mn", "4c", 0.25, 0.25, 0.25], ["Co", "4d", 0.75, 0.75, 0.75]], "relaxed_in": "r²SCAN", "starting_structure": "a calculated one from the Open Quantum Materials Database"}, "values": {"plasma_frequency_eV": 2.65, "rms_fermi_velocity_1e5_m_per_s": 2.88, "resistivity_times_mean_free_path_1e-16_ohm_m2": 20.3, "spin_polarisation_of_current_percent": -100}, "ground_state": {"method": "r²SCAN", "program": "dft", "energy_above_hull_meV_per_atom": 105, "magnetic_order": "ferrimagnetic"}, "notes_on_the_results": {"notes": ["The mean plasma frequency is 0.03 eV for the majority spin and 2.65 eV for the minority spin, which add in squares. In these sums the two spins have 0.00 and 0.44 states per eV and atom. With one relaxation time, the current's spin polarisation is 100%, in favour of the minority spin."]}, "run_times": {"this_property": ["r²SCAN single point with band energies, 3 runs (4 atoms, 16×16×16 k-mesh, spin-polarised): from 19 s (bands at 145 k-points) to 38 s (bands at 320 k-points) on 4 vCPUs (AMD EPYC), summing to 77 s.", "BoltzTraP2, band interpolation and Boltzmann transport, 2 runs (4 atoms, 10 bands): 9 s (56 irreducible k-points) and 9 s (145 irreducible k-points) on 4 vCPUs (AMD EPYC).", "Together these used 6.3 vCPU-minutes."]}}